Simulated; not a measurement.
{"formula": "TaVO5", "space_group": "Pnma", "property": "core-level binding energy in X-ray photoemission", "of": {"line": "O 1s"}, "method": {"name": "HSE06 without the valence electrons' spin–orbit coupling, with a core electron taken out of one atom in a supercell of 56 atoms, and the valence electrons relaxed (ΔSCF)", "program": "dft", "known_error": "In our tests without moments, this calculation in HSE06 missed 25 measured lines of B to Ti by 0.45 eV on average, mostly on the low side."}, "notes": ["The hole leaves the supercell charged. The DFT code adds 0.47 eV for its periodic images, with the electrons' permittivity of 4.3 to 4.5 that it gives in r²SCAN.", "Counted from the valence band's top, an energy tells as much of that top as of the atom's charge, and a spectrum that is counted from the Fermi level would lie higher.", "The sites of O are numbered as the structure lists them, and a value without a site is the mean over its atoms.", "The energies are the calculation's own, with no measured line to set their scale. In the supercell, the DFT code's search for a lower state of the electrons was off. Satellites, vibrations and surfaces are left out.", "The remaining notes are on the crystal's structure and ground state.", "In our tests on thirteen oxides of pentavalent V, the gap in r²SCAN was from 13% narrower than the measured one to 30% wider, and more often wider."], "values": {"binding_energy_from_the_valence_band_top_eV": 526.66, "binding_energy_from_the_valence_band_top_by_site_eV": {"O1": 526.49, "O2": 526.74, "O3": 526.76, "O4": 526.65}, "counted_from": "the valence band's top"}, "structure": {"cell": {"a": 11.896, "b": 5.549, "c": 6.975}, "sites": [["Ta", "4c", 0.0586, 0.25, 0.1573], ["V", "4c", 0.3456, 0.25, 0.9701], ["O", "4a", 0, 0, 0], ["O", "4c", 0.2046, 0.25, 0.0276], ["O", "4c", 0.4233, 0.25, 0.1767], ["O", "8d", 0.1238, -0.0006, 0.3417]], "relaxed_in": "r²SCAN", "starting_structure": "a measured one from the Crystallography Open Database"}, "ground_state": {"method": "r²SCAN", "program": "dft", "energy_above_hull_meV_per_atom": 0, "magnetic_order": "none"}, "notes_on_the_results": {"notes": ["The same calculation in plain r²SCAN gives a mean of 528.02 eV. Part of that difference is the core's own, and alike in all of the element's crystals."]}, "run_times": {"this_property": ["HSE06 single point (28 atoms, 8 k-points): 45 s on 16 vCPUs (AMD EPYC).", "r²SCAN DFPT permittivity and Born charges with their ground state (28 atoms, 48 k-points, 192-point k-mesh for the field's response in a reduced basis): 3.3 min on 16 vCPUs (AMD EPYC).", "pydefect, image-charge correction: 2 s on 4 vCPUs (Intel Xeon).", "HSE06 ΔSCF core-level binding energy from a ground state and a spin-polarised core-hole run, 2 runs (56 atoms, 4 k-points): 5.6 to 6.8 min each on 32 vCPUs (AMD EPYC).", "HSE06 ΔSCF core-level binding energy from a ground state and a spin-polarised core-hole run, 2 runs (56 atoms, 4 k-points): 11 to 13 min each on 16 vCPUs (AMD EPYC).", "r²SCAN single point (28 atoms, 8 k-points): 6 s on 4 vCPUs (AMD EPYC).", "r²SCAN ΔSCF core-level binding energy from a ground state and a spin-polarised core-hole run, 4 runs (56 atoms, 4 k-points): 21 to 27 s each on 16 vCPUs (AMD EPYC), summing to 95 s.", "Together these used 14 vCPU-hours."]}}